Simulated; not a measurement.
{"formula": "Ba3Sr3NbO8", "space_group": "R-3m", "property": "electric field gradients and quadrupole couplings", "method": {"name": "r²SCAN", "program": "dft", "known_error": "These runs use the DFT code's usual PAW data, as the ground state did."}, "notes": ["The gradients are for atoms at rest. Vzz is the tensor's principal value of largest size. A coupling is the size of eQVzz/h, for the isotope's tabulated quadrupole moment Q (Stone, IAEA, INDC(NDS)-0833, 2021). A site's number counts its element's sites in the structure's order.", "The gradients are those of the magnetic state, whose order, uneven filling of the orbitals or slight distortion can give a site a gradient or an asymmetry that the structure's symmetry forbids. Where it makes a site's atoms differ, the largest is given. An NQR line leaves out the hyperfine field of that order, which would split it.", "The remaining notes are on the crystal's structure and ground state.", "Without a U, r²SCAN can turn an insulating oxide or halide with moments into a metal.", "r²SCAN can give a metal moments that are too large, or that the real one lacks, and can choose the wrong order."], "caution": "Some of these results are doubtful; see the notes after them.", "structure": {"cell": {"a": 7.274, "c": 18.722}, "sites": [["Ba", "9d", 0.5, 0, 0.5], ["Sr", "9e", 0.5, 0, 0], ["Nb", "3a", 0, 0, 0], ["O", "6c", 0, 0, 0.2573], ["O", "18h", 0.1322, 0.8678, 0.0612]], "relaxed_in": "r²SCAN", "starting_structure": "a calculated one from the Alexandria database"}, "values": {"sites": {"Ba": {"Vzz_1e21_V_per_m2": -18.3, "asymmetry": 0.71, "isotope": "137Ba", "quadrupole_coupling_size_MHz": 104, "highest_NQR_line_MHz": 56.5}, "Sr": {"Vzz_1e21_V_per_m2": 9.5, "asymmetry": 0.13, "isotope": "87Sr", "quadrupole_coupling_size_MHz": 70.1, "highest_NQR_line_MHz": 11.7}, "Nb": {"Vzz_1e21_V_per_m2": 1.76, "asymmetry": 0.0, "Vzz_axis": "along c", "isotope": "93Nb", "quadrupole_coupling_size_MHz": 13.6, "highest_NQR_line_MHz": 2.27}, "O1": {"Vzz_1e21_V_per_m2": 0.39, "asymmetry": 0.0, "isotope": "17O", "quadrupole_coupling_size_MHz": 0.241, "highest_NQR_line_MHz": 0.072}, "O2": {"Vzz_1e21_V_per_m2": 0.55, "asymmetry": 0.36, "isotope": "17O", "quadrupole_coupling_size_MHz": 0.338, "highest_NQR_line_MHz": 0.099}}}, "ground_state": {"method": "r²SCAN", "program": "dft", "energy_above_hull_meV_per_atom": 90, "magnetic_order": "ferromagnetic", "kind_of_order_is_decided_in_this_method": false}, "notes_on_the_results": {"notes": ["At Ba, Sr, O1 and O2, a coarser mesh of k-points may change the gradient by up to a quarter, or by 0.04 × 10²¹ V/m² where it is small.", "The remaining notes are on the crystal's structure and ground state.", "The magnetic order is undecided, since no order with opposed spins was tried.", "The ground state's Fermi level lies about 1.0 eV above a gap of about 2.8 eV, with 1 electron between them for every 15 atoms."]}, "run_times": {"this_property": ["r²SCAN single point with electric field gradients (15 atoms, 9×9×9 k-mesh, spin-polarised): 3.9 min on 4 vCPUs (Intel Xeon).", "r²SCAN single point with electric field gradients on a coarser k-mesh as a check (15 atoms, 7×7×7 k-mesh, spin-polarised): 73 s on 4 vCPUs (Intel Xeon).", "Together these used 21 vCPU-minutes."]}}